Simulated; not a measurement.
{"formula": "La9AlSn2", "space_group": "P4/mmm", "property": "surface energy and work function", "of": {"face": "(1 0 1)", "termination": "half a plane of La, with LaSn at 0.79 Å, 2 La at 1.59 Å and LaAl at 2.39 Å beneath it as cut"}, "method": {"name": "r²SCAN on a slab", "program": "dft", "known_error": "In our r²SCAN tests on four faces of Fe and Ni, work functions were 0.25 to 1.0 eV too low, and Fe's mean surface energy matched measurement; other magnets' are untested."}, "notes": ["The slab was started in the crystal's magnetic order, and no other was tried at the face.", "The surface stress is rough: in our test on one face of a metal, it went from 0.8 to 1.9 N/m with the mesh and the thickness.", "The cut leaves half of one plane on each side, and a face that ends in a whole plane can have very different values.", "The slab is bare and stoichiometric. A learned potential (PET-OMat) chose its cut and starting positions, from which r²SCAN relaxed it, with its middle held. A reconstruction may have been missed, and no other thickness was tried.", "The values leave out spin–orbit coupling."], "caution": "Some of these results are doubtful; see the notes after them.", "structure": {"cell": {"a": 5.032, "c": 15.082}, "sites": [["La", "1a", 0, 0, 0], ["La", "2e", 0, 0.5, 0.5], ["La", "2g", 0, 0, 0.3315], ["La", "4i", 0, 0.5, 0.1641], ["Al", "1c", 0.5, 0.5, 0], ["Sn", "2h", 0.5, 0.5, 0.332]], "relaxed_in": "r²SCAN", "starting_structure": "a calculated one from the Alexandria database", "slab": {"atoms": 72, "thickness_A": 14.3, "surface_cell": {"a": 10.06, "b": 15.9, "gamma": 90.0}}}, "values": {"surface_energy_J_per_m2": 0.89, "work_function_eV": 2.71, "tensile_surface_stress_averaged_over_directions_N_per_m": 1.1, "outer_atoms_move_out_from_slab_middle_A": {"La": {"least": -0.45, "greatest": 0.26}}}, "ground_state": {"method": "r²SCAN", "program": "dft", "energy_above_hull_meV_per_atom": 13, "magnetic_order": "ferromagnetic", "kind_of_order_is_decided_in_this_method": false}, "notes_on_the_results": {"notes": ["Relaxing moves La atoms by up to 1.2 Å, so the values are of a face that has rearranged, and may no longer end as it was cut.", "The cut breaks 17.5 La–La (3.53 to 3.58 Å), 12.5 La–Sn (3.56 to 3.57 Å) and 5.0 La–Al (3.53 to 3.56 Å) bonds per nm², for the two new faces together.", "Another cut of this face gives 0.9 J/m², as the mean of its two sides.", "The remaining notes are on the crystal's structure and ground state.", "The magnetic order is undecided, since the lowest states are too close to rank with confidence. DFT often gives a metal weak moments that the real one lacks, so this one's may not be real."]}, "run_times": {"this_property": ["The learned potential PET-OMat, first guess at the structure, which DFT may not use (12 atoms): 7 s on 4 vCPUs (AMD EPYC).", "The learned potential PET-OMat, screening and relaxations of candidate slabs, 3 runs (at most 96 atoms): from 35 s (1 face) to 2.5 min (13 faces) on 16 vCPUs (Intel Xeon), summing to 4.2 min.", "r²SCAN relaxation in a fixed cell, 4 runs (spin-polarised, cell with vacuum): from 1.8 min (12 atoms, 64 k-points, 5 steps) to 20 min (36 atoms, 24 k-points, 6 steps) on 16 vCPUs, summing to 31 min.", "r²SCAN relaxation in a fixed cell, 2 runs (72 atoms, 12 k-points, spin-polarised, cell with vacuum): 19 min (12 steps) and 68 min (9 steps) on 32 vCPUs.", "r²SCAN single point, 10 runs (spin-polarised): from 44 s (12 atoms, 605 k-points) to 17 min (36 atoms, 44 k-points, cell with vacuum) on 16 vCPUs, summing to 72 min.", "r²SCAN single point (72 atoms, 24 k-points, spin-polarised, cell with vacuum): 35 min on 32 vCPUs (Intel Xeon).", "Together these used 94 vCPU-hours.", "These runs were for 6 cuts of its faces together."]}}